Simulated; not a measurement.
{"material": "amorphous Al₀.₆Nd₀.₄O₁.₅ on Si", "family": "amorphous insulators on silicon, germanium and other cubic channels", "design": {"channel": "Si", "host": "Al", "guest": "Nd", "share": 0.4, "nitrogen": 0}, "what": "one cell of amorphous Al₀.₆Nd₀.₄O₁.₅", "formula": "Al26Nd18O66", "method": "Quenched from the melt with the learned potential PET-MAD, which also gave the vibrations, and relaxed with its cell in r²SCAN (our DFT code). The gap with vibrations is from one snapshot, so its difference from the gap at rest is noisy. A gap is at Γ. It passes over one filled level for every 20 anions, and up to as many empty ones that are spread over fewer than ten atoms. The optical permittivity is from r²SCAN in VASP.", "check_against_measurements": {"summary": "This method failed its check, against internal photoemission from one group on 12 channels and photoemission from seven groups on silicon. Between channels, a change in the insulator's conduction edge over the channel's valence edge was 0.68 eV off (root mean square), where 0.5 was allowed and predicting no change gives 0.70. A change of insulator was 0.69 eV off for electrons, against 0.64, and 0.87 for holes, against 0.92. Without silica, both were about twice as far off as predicting no change. Against internal photoemission, the conduction edges of insulators other than silica lay 0.5 eV too low on silicon, on average, and 0.5 eV too high on germanium. Barriers for holes were 0.7 eV too high on average, and Al₂O₃'s and HfO₂'s on silicon 0.9 to 2.3 eV too high. Nine of the alloy channels weren't compared, SiGe among them. The channel's gap, which the barrier for electrons subtracts, is unchecked, as are the density, the permittivity and the bonds.", "properties": {}}, "known_limit": "Where our DFT code holds a lanthanide's 4f shell in the core, it uses pslibrary's PAW files with an added f projector. That projector was set by agreement with VASP, so a repeat in VASP isn't wholly independent.", "caveats": ["The learned potential treated Nd as La. DFT has Nd with its 4f shell in the core, so the edges leave out any 4f levels.", "By our own rule, a cell is partly crystallised if its cations' strongest Bragg peak is over half a perfect crystal's. Glassy ones have 0.15 to 0.4 of it, and some lie between.", "The hybrid's gaps of these glasses can miss those of real films by about 2 eV either way. Silica's is 9.9 eV against a measured 8.9 (Afanas'ev and Stesmans, 2000)."], "quench_ps": 14.1, "partly_crystallised": false, "density_g_cm3": 4.707, "optical_permittivity_zz": 3.205, "gap_ev": {"r2scan": 4.03, "hse06": 5.058, "dielectric_dependent_pbe0": 6.366, "dielectric_dependent_pbe0_with_vibrations": 6.092}, "cations": {"Al": {"anions_around": 4.038, "median_bond_angstrom": 1.764}, "Nd": {"anions_around": 7.0, "median_bond_angstrom": 2.439}}, "largest_force_left_ev_angstrom": 0.017, "structure_from_learned_potential": {"lattice_angstrom": [[11.653, 0.0, 0.0], [0.0, 11.653, 0.0], [0.0, 0.0, 11.653]], "sites_fractional": [["O", 0.3445, 0.8072, 0.8975], ["Nd", 0.2992, 0.2245, 0.968], ["O", 0.3117, 0.5387, 0.3622], ["O", 0.0946, 0.4648, 0.2073], ["O", 0.6509, 0.7496, 0.1335], ["Nd", 0.9184, 0.956, 0.4128], ["Nd", 0.5439, 0.3981, 0.1043], ["Nd", 0.8162, 0.8128, 0.6929], ["Al", 0.0541, 0.5604, 0.3214], ["O", 0.738, 0.7659, 0.9046], ["Al", 0.1869, 0.5966, 0.5668], ["O", 0.4971, 0.0435, 0.4673], ["O", 0.0819, 0.0436, 0.2992], ["O", 0.1962, 0.1052, 0.7039], ["O", 0.7096, 0.6837, 0.3744], ["O", 0.705, 0.9295, 0.4079], ["Al", 0.9932, 0.7545, 0.145], ["O", 0.3043, 0.3838, 0.0844], ["Nd", 0.4896, 0.638, 0.6104], ["O", 0.7623, 0.9738, 0.0393], ["Al", 0.1965, 0.8607, 0.5902], ["Al", 0.4535, 0.5056, 0.339], ["Al", 0.1884, 0.0319, 0.4047], ["O", 0.2182, 0.1682, 0.1502], ["O", 0.1073, 0.5216, 0.4603], ["O", 0.498, 0.5963, 0.2288], ["O", 0.4736, 0.213, 0.0728], ["Al", 0.1343, 0.9981, 0.7937], ["O", 0.0769, 0.6981, 0.2614], ["O", 0.9317, 0.8808, 0.2003], ["Nd", 0.625, 0.1296, 0.9699], ["Al", 0.877, 0.0015, 0.1293], ["O", 0.985, 0.0807, 0.0534], ["O", 0.5444, 0.0138, 0.2362], ["O", 0.1828, 0.3371, 0.6355], ["Nd", 0.7586, 0.3808, 0.7848], ["O", 0.3147, 0.5265, 0.6159], ["Al", 0.9662, 0.5712, 0.7102], ["O", 0.3667, 0.0089, 0.0714], ["O", 0.6542, 0.7584, 0.5975], ["Al", 0.6468, 0.6419, 0.2376], ["O", 0.2759, 0.1509, 0.4329], ["O", 0.3378, 0.9229, 0.5868], ["O", 0.595, 0.3086, 0.8819], ["Nd", 0.2425, 0.3539, 0.4294], ["Al", 0.8433, 0.6449, 0.4547], ["Al", 0.5002, 0.4171, 0.8336], ["Al", 0.0332, 0.3889, 0.8984], ["O", 0.4012, 0.8096, 0.1726], ["O", 0.8556, 0.32, 0.2979], ["O", 0.8388, 0.9958, 0.6339], ["Nd", 0.864, 0.46, 0.1311], ["O", 0.5373, 0.5242, 0.463], ["Al", 0.1067, 0.2275, 0.7008], ["Al", 0.8341, 0.652, 0.9364], ["O", 0.1421, 0.8613, 0.732], ["O", 0.8459, 0.0932, 0.2454], ["O", 0.116, 0.4952, 0.9607], ["Nd", 0.4515, 0.6881, 0.0231], ["O", 0.2295, 0.7316, 0.5189], ["O", 0.8678, 0.5704, 0.5922], ["O", 0.2646, 0.6286, 0.0856], ["O", 0.6552, 0.184, 0.3589], ["Al", 0.8932, 0.1061, 0.7161], ["Al", 0.9628, 0.1672, 0.9263], ["O", 0.364, 0.3541, 0.8094], ["O", 0.9733, 0.2062, 0.6363], ["O", 0.4598, 0.3551, 0.3118], ["O", 0.0921, 0.2528, 0.8538], ["O", 0.4067, 0.303, 0.5795], ["Nd", 0.2847, 0.7195, 0.2935], ["O", 0.2162, 0.0078, 0.9183], ["Al", 0.3195, 0.3878, 0.6724], ["Nd", 0.5881, 0.3345, 0.4967], ["O", 0.4946, 0.5139, 0.9458], ["O", 0.8285, 0.1807, 0.8382], ["Nd", 0.167, 0.9702, 0.1201], ["O", 0.5479, 0.9047, 0.0009], ["O", 0.7049, 0.2578, 0.1164], ["O", 0.491, 0.795, 0.4342], ["Nd", 0.9238, 0.3664, 0.4932], ["Nd", 0.0329, 0.2278, 0.216], ["O", 0.2986, 0.938, 0.3467], ["O", 0.7534, 0.3251, 0.5913], ["Al", 0.4782, 0.9283, 0.135], ["O", 0.9279, 0.6738, 0.8162], ["Al", 0.6134, 0.0397, 0.3691], ["O", 0.0855, 0.8064, 0.0359], ["O", 0.7872, 0.5097, 0.9402], ["O", 0.561, 0.4757, 0.7082], ["O", 0.1106, 0.9518, 0.506], ["O", 0.9534, 0.3089, 0.0038], ["Al", 0.6435, 0.7996, 0.4511], ["Al", 0.4088, 0.92, 0.4524], ["Nd", 0.1578, 0.7059, 0.8869], ["Al", 0.3672, 0.957, 0.9221], ["O", 0.907, 0.5523, 0.3535], ["Al", 0.7569, 0.2162, 0.2512], ["O", 0.9608, 0.4338, 0.773], ["Nd", 0.3947, 0.1611, 0.2509], ["O", 0.1078, 0.6106, 0.692], ["O", 0.9012, 0.6604, 0.0735], ["O", 0.0696, 0.2808, 0.3978], ["Nd", 0.3854, 0.1097, 0.6451], ["Al", 0.6876, 0.8442, 0.0226], ["O", 0.4368, 0.0663, 0.8409], ["O", 0.8881, 0.7814, 0.4997], ["Al", 0.2008, 0.4915, 0.091], ["O", 0.6941, 0.5065, 0.1961], ["O", 0.9946, 0.0484, 0.8188]]}, "structure_after_r2scan": {"lattice_angstrom": [[11.875, -0.082, -0.169], [-0.082, 11.692, 0.075], [-0.169, 0.075, 11.067]], "sites_fractional": [["O", 0.3353, 0.8084, 0.9022], ["Nd", 0.2954, 0.2283, 0.9679], ["O", 0.314, 0.5381, 0.3597], ["O", 0.0981, 0.4645, 0.209], ["O", 0.6505, 0.7314, 0.1184], ["Nd", 0.918, 0.9577, 0.4163], ["Nd", 0.5474, 0.3907, 0.103], ["Nd", 0.8191, 0.82, 0.6936], ["Al", 0.0574, 0.5632, 0.3213], ["O", 0.7438, 0.774, 0.8958], ["Al", 0.1927, 0.5967, 0.5745], ["O", 0.4916, 0.0434, 0.4666], ["O", 0.0772, 0.045, 0.2981], ["O", 0.1938, 0.1113, 0.6987], ["O", 0.7066, 0.682, 0.372], ["O", 0.7007, 0.9282, 0.4117], ["Al", 0.9918, 0.7598, 0.1482], ["O", 0.3046, 0.3913, 0.0801], ["Nd", 0.5029, 0.6264, 0.6077], ["O", 0.7526, 0.9755, 0.0396], ["Al", 0.1956, 0.8572, 0.5932], ["Al", 0.4476, 0.4965, 0.3288], ["Al", 0.1855, 0.031, 0.4074], ["O", 0.2168, 0.1749, 0.1552], ["O", 0.1116, 0.5192, 0.4647], ["O", 0.5016, 0.5745, 0.209], ["O", 0.4632, 0.211, 0.0737], ["Al", 0.1308, 0.0029, 0.7904], ["O", 0.0834, 0.7024, 0.2645], ["O", 0.9231, 0.8789, 0.2054], ["Nd", 0.6084, 0.1238, 0.9817], ["Al", 0.8715, 0.0016, 0.1303], ["O", 0.9803, 0.0805, 0.0549], ["O", 0.5479, 0.0213, 0.2321], ["O", 0.1888, 0.3439, 0.6331], ["Nd", 0.763, 0.3745, 0.787], ["O", 0.3223, 0.536, 0.6319], ["Al", 0.9681, 0.5746, 0.7074], ["O", 0.3599, 0.995, 0.0855], ["O", 0.6593, 0.7524, 0.6053], ["Al", 0.6458, 0.6271, 0.232], ["O", 0.2731, 0.15, 0.4359], ["O", 0.3308, 0.9276, 0.5912], ["O", 0.6022, 0.3046, 0.8875], ["Nd", 0.2371, 0.3534, 0.4203], ["Al", 0.8443, 0.6465, 0.4463], ["Al", 0.5108, 0.411, 0.8317], ["Al", 0.0352, 0.3924, 0.898], ["O", 0.4261, 0.7942, 0.1945], ["O", 0.8606, 0.3197, 0.294], ["O", 0.844, 0.0017, 0.6193], ["Nd", 0.8648, 0.4644, 0.1324], ["O", 0.541, 0.521, 0.4515], ["Al", 0.1091, 0.2336, 0.6944], ["Al", 0.8327, 0.6561, 0.9331], ["O", 0.1401, 0.8626, 0.739], ["O", 0.8459, 0.093, 0.2526], ["O", 0.1153, 0.5035, 0.9568], ["Nd", 0.4483, 0.6844, 0.0247], ["O", 0.23, 0.7316, 0.5171], ["O", 0.8732, 0.5637, 0.5812], ["O", 0.2635, 0.6343, 0.0879], ["O", 0.6598, 0.1852, 0.3722], ["Al", 0.895, 0.1135, 0.7049], ["Al", 0.9634, 0.171, 0.9243], ["O", 0.3755, 0.3474, 0.8121], ["O", 0.9765, 0.2144, 0.6264], ["O", 0.4547, 0.346, 0.309], ["O", 0.0943, 0.2578, 0.8559], ["O", 0.4042, 0.3084, 0.5721], ["Nd", 0.2822, 0.7192, 0.2942], ["O", 0.2143, 0.0185, 0.9212], ["Al", 0.3248, 0.3909, 0.6725], ["Nd", 0.5864, 0.3376, 0.5001], ["O", 0.504, 0.5164, 0.9396], ["O", 0.8337, 0.1856, 0.8304], ["Nd", 0.1608, 0.9795, 0.1215], ["O", 0.5427, 0.9005, 0.0017], ["O", 0.6963, 0.2489, 0.1186], ["O", 0.4888, 0.7932, 0.4478], ["Nd", 0.9242, 0.3727, 0.4919], ["Nd", 0.0285, 0.2257, 0.2162], ["O", 0.2933, 0.9377, 0.3431], ["O", 0.7582, 0.3267, 0.5861], ["Al", 0.4777, 0.9209, 0.1434], ["O", 0.9258, 0.6792, 0.8101], ["Al", 0.6139, 0.0418, 0.3761], ["O", 0.0817, 0.8161, 0.038], ["O", 0.7876, 0.5137, 0.9359], ["O", 0.5737, 0.4598, 0.6982], ["O", 0.1066, 0.9479, 0.5082], ["O", 0.9555, 0.3126, 0.0082], ["Al", 0.6416, 0.7966, 0.4519], ["Al", 0.4059, 0.9164, 0.4574], ["Nd", 0.1575, 0.709, 0.8937], ["Al", 0.3576, 0.9575, 0.9251], ["O", 0.9108, 0.5582, 0.3402], ["Al", 0.7583, 0.2149, 0.2583], ["O", 0.9587, 0.4345, 0.7675], ["Nd", 0.3934, 0.1525, 0.2574], ["O", 0.1094, 0.6145, 0.6989], ["O", 0.9038, 0.6601, 0.0762], ["O", 0.0686, 0.281, 0.402], ["Nd", 0.377, 0.1159, 0.6407], ["Al", 0.6825, 0.8428, 0.0177], ["O", 0.4292, 0.0687, 0.8444], ["O", 0.888, 0.7808, 0.4987], ["Al", 0.2026, 0.4942, 0.0917], ["O", 0.6971, 0.4919, 0.2039], ["O", 0.9958, 0.0546, 0.8134]]}, "run_times": ["r²SCAN and HSE06 on the channel's crystal in our DFT code (8 atoms): 26 s on 16 vCPUs (Intel Xeon).", "melt, quench and vibrations of the glass with PET-MAD, 6 runs (110 atoms): 1,708 to 1,842 s each on 4 vCPUs (Intel Xeon).", "r²SCAN relaxation of the glass in our DFT code, 6 runs (110 atoms): 166 to 825 s each on 16 vCPUs (AMD EPYC, Intel Xeon).", "levels of the glass in our DFT code, once with HSE06 and twice with dielectric-dependent PBE0, 6 runs (110 atoms): 182 to 276 s each on 16 vCPUs (AMD EPYC).", "melt and quench of the insulator on the channel with PET-MAD, 10 runs (224 atoms): 837 to 1,751 s each on 16 vCPUs (AMD EPYC).", "r²SCAN relaxation of the stack in our DFT code, 10 runs (224 atoms): 132 to 279 s each on 16 vCPUs (AMD EPYC, Intel Xeon)."]}